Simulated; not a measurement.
{"formula": "MgCuAs", "space_group": "P4/nmm", "property": "point defect", "of": {"defect": "Ni on Mg's site"}, "method": {"name": "HSE06 supercell at one k-point, with the atoms held where r²SCAN left them after a search in PBEsol, and corrected for its size", "program": "VASP 6.6.1, with our DFT code for the band gap and the permittivities, and pydefect 0.10.1 for the correction", "known_error": "Twelve levels of V to Ni in five semiconductors, none an oxide or halide, lay 0.2 eV too near the valence band on average and up to 0.75."}, "notes": ["Charges from +2 to −2 were calculated, in a supercell of 48 atoms whose images lie 10.1 Å apart. There, at one mean-value k-point, away from Γ, VASP relaxed 25 defect structures with PBEsol, and then, with r²SCAN, the best at each charge that the defect held. A relaxation stops, often at its first step in the second functional, once it is predicted to gain under 4 meV more in the first or 8 meV in the second, and that gain is counted. One that runs out of steps may have up to 50 meV left. The size correction (after Kumagai and Oba) uses a static permittivity of 22 to 26 by axis, from our DFT code's perturbation theory with r²SCAN. That functional gives this crystal a direct gap of only 0.12 eV, so the permittivity is a rough one, from a coarse k-mesh that avoids the points of high symmetry.", "Where Ni has a partly filled d or f shell, its levels are less sure, since its structures and spins come from semilocal functionals, and a hybrid too can misplace such a shell.", "An electron that might trap itself beside it wasn't sought. Only the nearest neighbours are listed, so longer bonds may be left out.", "The remaining notes are on the crystal's structure and ground state.", "A real form can lie above another if it is made at high pressure or temperature. DFT can also misrank two forms, as r²SCAN puts rutile above anatase, and hcp Co above bcc."], "caution": "Some of these results are doubtful; see the notes after them.", "structure": {"origin_choice": 2, "cell": {"a": 3.961, "c": 6.266}, "sites": [["Mg", "2c", 0.25, 0.25, 0.3209], ["Cu", "2a", 0.75, 0.25, 0], ["As", "2c", 0.25, 0.25, 0.7466]], "relaxed_in": "r²SCAN", "starting_structure": "a calculated one from the Materials Project"}, "values": {"host_band_gap_eV": 0.23, "stable_charges": [0, -1], "further_charges_may_be_stable": true, "transition_levels": [{"charges": "0/-1", "above_valence_band_eV": null, "below_conduction_band_eV": null}]}, "ground_state": {"method": "r²SCAN", "program": "our DFT code", "energy_above_hull_meV_per_atom": 22, "magnetic_order": "none"}, "notes_on_the_results": {"notes": ["VASP then ran HSE06 on three of the defect's structures and on the perfect cell, with the atoms held. Those are the states that were stable in r²SCAN or might become so, with any other spin that lay lowest in PBEsol but that neither of the two could hold, and the hybrid hasn't tested any other charge. The valence-band top is the perfect cell's highest level, moved by r²SCAN's step from its k-point to the true top, and the gap of 0.2 eV is HSE06's by our DFT code.", "As the Fermi level rises through the gap, the defect's charge goes from 0 to −1. (0/−1) isn't settled: at a charge of 0, a further hole may well be held like the one before it, but this method can't show by how much. It isn't known whether the defect can turn positive.", "Counting from the valence-band top, the study from r²SCAN's energies, in the same gap, has (0/−1) at 0.10 eV; (−1/−2) at 0.10 eV.", "At a charge of −1, with one unpaired electron and 93% of the atoms' spin on one Ni, it has 5 As at 2.64 to 2.78 Å and 4 Cu at 2.69 to 2.72 Å, where Mg had 5 As at 2.67 to 2.83 Å and 4 Cu at 2.82 Å.", "These further numbers aren't settled. By HSE06's own states, at 0, −1 and −2, (0/−1) lies 0.13 eV inside the valence band.", "The remaining notes are on the crystal's structure and ground state.", "Another structure of this formula, in space group Pnma, lies 7 meV per atom below the crystal.", "In r²SCAN, a gap as narrow as this crystal's is often half the real one, or less."]}, "run_times": {"this_property": ["Our DFT code, r²SCAN single point (6 atoms, 96 k-points): 6 s on 4 vCPUs (AMD EPYC).", "Our DFT code, HSE06 single point with band energies, 2 runs (6 atoms, 245 k-points, bands at 5 k-points): 74 s to 1.7 min each on 16 vCPUs (AMD EPYC).", "Our DFT code, r²SCAN single point with band energies (6 atoms, 216 k-points, bands at 4 k-points): 7 s on 4 vCPUs (AMD EPYC).", "Our DFT code, r²SCAN DFPT permittivity and Born charges with their ground state (6 atoms, 108 k-points): 3.4 min on 4 vCPUs (AMD EPYC).", "Our DFT code, r²SCAN DFPT Γ-point phonons with their ground state (6 atoms, 108 k-points): 4.2 min on 4 vCPUs (AMD EPYC).", "pydefect, finite-size charge corrections, 26 runs: 2 to 3 s each on 4 vCPUs (AMD EPYC), summing to 56 s.", "Its runs, timed or not, include those on the perfect crystal, and the semilocal search for the defect's structures."]}}